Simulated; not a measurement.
{"formula": "Rb2MnU2S6", "space_group": "C2/m", "property": "orbital make-up of the electronic states", "method": {"name": "r²SCAN+rVV10, with Löwdin's projections of the states", "program": "our DFT code", "known_error": "In our tests on 61 crystals, our DFT code and VASP agreed within 0.05 eV on a centre and 1 point on a share nine times in ten, but another choice of orbitals often changes a share by 10 to 60% of itself, and typically moves a centre by 0.1 eV, or by 0.3 for an early metal's d and 0.7 for a metal's p."}, "notes": ["Our DFT code projects the states on free atoms' orbitals, made orthogonal by Löwdin's method, and our own script averages over energy, so counts and shares are approximate.", "A shell's centre is the mean energy of the middle 80% of its filled states, over all its element's atoms, and its marks are the means around their 10% and 90% points. Its count includes its share of the bonds, so a formally empty shell has one too.", "Energies are from the Fermi level, and states are counted down to −12 eV, or −17 for Rb 4p, U 6d and S 3p. A shell may have gaps between its marks, so its centre is a mean and needn't be a level. Weight in a distant band can pull a mark far out, and the centre too.", "In reality the 5f states of U are much changed by spin–orbit coupling and by correlation, which are left out, so their figures are only a rough guide.", "Densities of states are of both spins, and are converged to about 5%, except beside narrow peaks and in dips. Those at the Fermi level are averaged over about 0.1 eV, so beside a steep edge they take in its tail.", "The empty d shell of Rb isn't projected on, though those of Ca, Sr and Ba are. So the other atoms' figures take in part of that weight, and can read up to about a fifth higher than they would beside one of those three.", "The rest of the states lies in shells that aren't named, such as most elements' outer s, or in no orbital, as between the atoms. Most metals' empty p shells aren't projected on, so their neighbours' counts and shares take in part of that weight.", "The d shell of U is wide enough to take in part of the neighbours' states, so its weight in the filled states and at the Fermi level can be too high.", "These states are calculated without spin–orbit coupling, which would split Rb 4p.", "The remaining notes are on the crystal's structure and ground state.", "A partly filled 5f shell has several states in r²SCAN, and a calculation can end in one that is up to 0.1 eV per atom above the lowest, with another gap and another ranking of the magnetic orders.", "The ground state's moments on uranium are the spins alone, without the orbital moments that spin–orbit coupling brings. The real moments on uranium, and their order, may be quite different, or they may vanish.", "r²SCAN puts the filled 5f levels of uranium too high and the empty ones too low, which can close a gap, and then makes its magnetic order unreliable.", "r²SCAN+rVV10 can give a metal moments that are too large, or that the real one lacks, and can choose the wrong order."], "caution": "The crystal's structure or ground state is in some doubt; see the notes after the results.", "values": {"filled_shells": {"Rb 4p": {"electrons_per_atom": 6.0, "centre_eV": -11.85, "lower_mark_eV": -12.4, "upper_mark_eV": -11.6}, "Mn 3d": {"electrons_per_atom": 5.3, "centre_eV": -3.72, "lower_mark_eV": -4.6, "upper_mark_eV": -1.9}, "U 6d": {"electrons_per_atom": 2.4, "centre_eV": null, "lower_mark_eV": null, "upper_mark_eV": -2.5}, "U 5f": {"electrons_per_atom": 2.9, "centre_eV": -1.21, "lower_mark_eV": -3.0, "upper_mark_eV": -0.3}, "S 3p": {"electrons_per_atom": 4.7, "centre_eV": -3.31, "lower_mark_eV": -4.6, "upper_mark_eV": -2.2}}, "states_at_the_fermi_level_per_eV_per_atom": 0.2, "mean_states_per_eV_per_atom_in_ranges_from_the_fermi_level": {"−1.5 to 0 eV": 0.36, "−0.3 to 0 eV": 0.22, "0 to 0.3 eV": 0.22, "0 to 1.5 eV": 0.88}, "shares_at_the_fermi_level_percent": {"U 5f": 81, "S 3p": 10, "U 6d": 5, "the rest": 3}, "states_at_the_fermi_level_per_eV_per_atom_of_its_element": {"Mn 3d": 0.009, "U 6d": 0.059, "U 5f": 0.89, "S 3p": 0.036}}, "structure": {"cell": {"a": 6.815, "b": 11.812, "c": 8.07, "beta": 106.09}, "sites": [["Rb", "4g", 0, 0.1638, 0], ["Mn", "2c", 0, 0, 0.5], ["U", "4h", 0, 0.3343, 0.5], ["S", "4i", 0.2635, 0, 0.3173], ["S", "8j", 0.2264, 0.1664, 0.6874]], "relaxed_in": "r²SCAN+rVV10", "starting_structure": "a calculated one from the Alexandria database"}, "ground_state": {"method": "r²SCAN+rVV10", "program": "our DFT code", "energy_above_hull_meV_per_atom": 38, "magnetic_order": "ferromagnetic", "kind_of_order_is_decided_in_this_method": false}, "notes_on_the_results": {"notes": ["Part of U 6d lies far down, among the s bands, which pull its lower mark down to −13.2 eV, and can pull its centre too, which comes out at −5.39 eV, so neither is given as a value.", "Within 1.5 eV of the Fermi level the density of states, per eV and atom and averaged over about 0.1 eV, is highest (3.15) at the upper end of that range. Unaveraged, it is under 0.002, as in a gap or a very light band, from about −1.22 to −0.92 eV.", "The remaining notes are on the crystal's structure and ground state.", "The magnetic order is undecided, since the lowest states are too close to rank with confidence.", "The ground state's bands, in r²SCAN+rVV10, touch or overlap only slightly, and that functional can close a real gap."]}, "run_times": {"this_property": ["Our DFT code, r²SCAN+rVV10 single point with density of states (11 atoms, 180 k-points, 1,296-point k-mesh for the density of states, spin-polarised): 2.7 min on 16 vCPUs (Intel Xeon)."]}}